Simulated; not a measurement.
{"formula": "W5Mo7", "space_group": "P2/m", "property": "plasma frequency and Fermi velocity", "method": {"name": "r²SCAN", "program": "The DFT code and BoltzTraP2 26.3.1", "known_error": "In our tests on 28 metals, its plasma frequencies missed the measured ones by 13% in the median and were mostly too high, most of all in the magnets Fe and FeSn, at 1.7 and 2.6 times the measured."}, "notes": ["BoltzTraP2 interpolated the bands from 16653 irreducible k-points. The sums over the Fermi surface are at 300 K, without spin–orbit coupling. The plasma frequency is Drude's, unscreened. All electrons are taken to have one mean free path λ, which isn't calculated. Correlations that make electrons heavier are left out."], "structure": {"cell": {"a": 5.473, "b": 4.467, "c": 7.734, "beta": 90.01}, "sites": [["W", "1a", 0, 0, 0], ["W", "1d", 0.5, 0, 0], ["W", "1f", 0, 0.5, 0.5], ["W", "2n", 0.168, 0.5, 0.8335], ["Mo", "1h", 0.5, 0.5, 0.5], ["Mo", "2m", 0.1663, 0, 0.3333], ["Mo", "2m", 0.333, 0, 0.6662], ["Mo", "2n", 0.3327, 0.5, 0.1671]], "relaxed_in": "r²SCAN", "starting_structure": "a calculated one from the Alexandria database"}, "values": {"plasma_frequency_eV": 7.66, "rms_fermi_velocity_1e5_m_per_s": 8.7, "resistivity_times_mean_free_path_1e-16_ohm_m2": 7.68, "lowest_plasma_frequency_eV": 7.63, "highest_plasma_frequency_eV": 7.68, "resistivity_times_mean_free_path_along_best_axis_1e-16_ohm_m2": 7.52, "resistivity_times_mean_free_path_along_worst_axis_1e-16_ohm_m2": 7.77}, "ground_state": {"method": "r²SCAN", "program": "dft", "energy_above_hull_meV_per_atom": 7, "magnetic_order": "none"}, "notes_on_the_results": {"notes": ["The plasma frequency is 7.68 eV at 9° from [101], 7.66 along b and 7.63 at 10° from [10−1], with a root mean square of 7.66. On their own k-mesh, these sums have 0.47 states per eV and atom at the Fermi level.", "The resistivity times λ is 7.52 × 10⁻¹⁶ Ω m² at 13° from the normal to the bc plane, 7.76 along b and 7.77 at 13° from c, with a harmonic mean of 7.68."]}, "run_times": {"this_property": ["r²SCAN single point with band energies, 34 runs (12 atoms, 240 k-points): from 13 s (bands at 117 k-points) to 40 s (bands at 1,013 k-points) on 16 vCPUs (AMD EPYC), summing to 16 min.", "BoltzTraP2, band interpolation and Boltzmann transport, 4 runs (12 atoms): from 10 s (11 bands, 117 irreducible k-points) to 32 s (12 bands, 2,153 irreducible k-points) on 4 vCPUs (AMD EPYC), summing to 70 s.", "BoltzTraP2, band interpolation and Boltzmann transport, 2 runs (12 atoms, 12 bands): 1.8 min (6,076 irreducible k-points) and 18 min (16,653 irreducible k-points) on 32 vCPUs.", "Together these used 15 vCPU-hours."]}}